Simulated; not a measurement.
{"formula": "AgMoF6", "space_group": "P-1", "property": "surface energy and band edges", "of": {"face": "(0 1 0)", "termination": "F, with 2 F at 1.08 Å beneath it as cut"}, "method": {"name": "r²SCAN+U (U = 2.7 eV on Mo) on a slab, with HSE06 for the band edges that are marked so", "program": "dft", "known_error": "Magnets with a gap are untested, and on ten faces of other crystals ionisation energies were on average 0.8 eV too low in r²SCAN and 0.4 eV off in HSE06, and up to 1.7 and 1.1 too low. No slab in those tests had a U."}, "notes": ["The slab was started in the crystal's magnetic order, and no other was tried at the face.", "The moments are sizes, for each element's outermost atoms, however deep those lie. Each is within a sphere whose radius is about 0.4 of its atom's shortest bond, so a change in that bond at the face changes the value by that alone.", "The cut breaks 6.4 Ag–F (2.46 Å) bonds per nm², for the two new faces together.", "The slab is bare and stoichiometric. A learned potential (PET-OMat) chose its cut and starting positions, from which r²SCAN+U relaxed it, with its middle held. A reconstruction may have been missed.", "The remaining notes are on the crystal's structure and ground state.", "The gap in r²SCAN+U may be too narrow, but a U on Mo or W can also open a gap in a crystal that is really a metal.", "r²SCAN+U can choose the wrong magnetic order, or give one to a crystal that really has none.", "A U can give moments to a compound with one d electron that really has none, as it does the metal SrVO₃, and VO₂, whose ions really pair."], "caution": "Some of these results are doubtful; see the notes after them.", "structure": {"cell": {"a": 5.108, "b": 5.257, "c": 6.091, "alpha": 116.05, "beta": 90.23, "gamma": 118.69}, "sites": [["Ag", "1a", 0, 0, 0], ["Mo", "1f", 0.5, 0, 0.5], ["F", "2i", 0.122, 0.8403, 0.2884], ["F", "2i", 0.287, 0.8503, 0.7178], ["F", "2i", 0.4366, 0.5746, 0.2909]], "relaxed_in": "r²SCAN+U (U = 2.7 eV on Mo)", "starting_structure": "a guess, made by putting other elements into another crystal's structure, and relaxing or resizing it with learned potentials", "slab": {"atoms": 40, "thickness_A": 19.9, "surface_cell": {"a": 5.11, "b": 6.09, "gamma": 89.8}}}, "values": {"surface_energy_J_per_m2": 0.097, "ionisation_energy_eV": 6.9, "electron_affinity_eV": 5.77, "ionisation_energy_hse06_eV": 7.43, "electron_affinity_hse06_eV": 5.53, "gap_at_face_eV": 1.13, "tensile_surface_stress_averaged_over_directions_N_per_m": 0.1, "outer_atoms_move_out_from_slab_middle_A": {"F": 0.03}, "moment_within_spheres_of_topmost_atoms_μB": {"Mo": 0.51}, "their_moment_within_spheres_in_the_crystal_μB": {"Mo": 0.54}}, "ground_state": {"method": "r²SCAN+U", "program": "dft", "energy_above_hull_meV_per_atom": 0, "magnetic_order": "ferromagnetic", "kind_of_order_is_decided_in_this_method": false}, "notes_on_the_results": {"notes": ["The face is weakly bound and r²SCAN+U lacks long-range dispersion forces, so its surface energy may be too low.", "In HSE06 the crystal and the slab may have their open shells in different states, so its band edges are less sure.", "In the slab's middle, the orbitals that have a U started from the crystal's own filling. Near its faces they went on from a thinner slab's, which had started from that too. The free atoms were slightly shaken. Some or all of the outer Mo ions ended in another filling than the crystal's. The outer ions' other fillings weren't searched, and one may lie lower.", "The remaining notes are on the crystal's structure and ground state.", "The magnetic order is undecided, since the lowest states are too close to rank with confidence.", "The gap depends on the order: in r²SCAN+U and on the same k-points, another state, with opposed spins and no net moment, has a gap that is 0.24 eV wider."]}, "run_times": {"this_property": ["The learned potential PET-OMat, first guess at the structure, which DFT may not use (8 atoms): 9 s on 4 vCPUs (Intel Xeon).", "The learned potential PET-OMat, screening and relaxations of candidate slabs, 3 runs (at most 96 atoms): from 56 s (1 face) to 5.3 min (17 faces) on 16 vCPUs (AMD EPYC), summing to 7.4 min.", "r²SCAN+U relaxation in a fixed cell, 8 runs (spin-polarised): from 16 s (8 atoms, 112 k-points, 6 steps) to 2.4 min (24 atoms, 12 k-points, cell with vacuum, 18 steps) on 16 vCPUs (AMD EPYC), summing to 10 min.", "r²SCAN+U single point, 5 runs (spin-polarised): from 20 s (8 atoms, 112 k-points) to 64 s (24 atoms, 6 k-points, cell with vacuum) on 4 vCPUs, summing to 3.0 min.", "r²SCAN+U single point, 5 runs (16 k-points, spin-polarised, cell with vacuum): from 22 s (24 atoms) to 62 s (40 atoms) on 16 vCPUs (AMD EPYC), summing to 3.1 min.", "r²SCAN+U single point with band energies, 2 runs (40 atoms, 16 k-points, bands at 29 k-points, spin-polarised, cell with vacuum): 1.9 to 2.0 min each on 16 vCPUs (AMD EPYC).", "r²SCAN+U single point with band energies (8 atoms, 60 k-points, bands at 1 k-point, spin-polarised): 24 s on 4 vCPUs (Intel Xeon).", "HSE06 single point with band energies (8 atoms, 60 k-points, bands at 5 k-points, spin-polarised): 26 s on 16 vCPUs (AMD EPYC).", "HSE06 single point, 2 runs (24 atoms, 6 k-points, spin-polarised, cell with vacuum): 8.0 to 11 min each on 16 vCPUs (AMD EPYC).", "Together these used 12 vCPU-hours.", "These runs were for 3 cuts of its faces together."]}}